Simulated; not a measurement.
{"formula": "Sr2Fe4CP3", "space_group": "Amm2", "property": "orbital make-up of the electronic states", "method": {"name": "r²SCAN, with Löwdin's projections of the states", "program": "our DFT code", "known_error": "In our tests on 61 crystals, our DFT code and VASP agreed within 0.05 eV on a centre and 1 point on a share nine times in ten, but another choice of orbitals often changes a share by 10 to 60% of itself, and typically moves a centre by 0.1 eV, or by 0.3 for an early metal's d and 0.7 for a metal's p."}, "notes": ["Our DFT code projects the states on free atoms' orbitals, made orthogonal by Löwdin's method, and our own script averages over energy, so counts and shares are approximate.", "A shell's centre is the mean energy of the middle 80% of its filled states, over all its element's atoms, and its marks are the means around their 10% and 90% points. Its count includes its share of the bonds, so a formally empty shell has one too.", "Energies are from the Fermi level, and states are counted down to −12 eV, or −17 for C 2p and P 3p. A shell may have gaps between its marks, so its centre is a mean and needn't be a level. Weight in a distant band can pull a mark far out, and the centre too.", "Densities of states are of both spins, and are converged to about 5%, except beside narrow peaks and in dips. Those at the Fermi level are averaged over about 0.1 eV, so beside a steep edge they take in its tail.", "The rest of the states lies in shells that aren't named, such as most elements' outer s, or in no orbital, as between the atoms. Most metals' empty p shells aren't projected on, so their neighbours' counts and shares take in part of that weight.", "The empty d shell of Sr is projected on for the shares, and not for the counts.", "The d shell of Sr is wide enough to take in part of the neighbours' states, so its weight at the Fermi level can be too high.", "The remaining notes are on the crystal's structure and ground state.", "r²SCAN puts the magnetic metals Cr, Fe and Co too low in energy beside many of their compounds, so one that has been made can seem unstable, most of all where that element is among its competing phases.", "r²SCAN can give a metal moments that are too large, or that the real one lacks, and can choose the wrong order."], "structure": {"cell": {"a": 5.247, "b": 5.339, "c": 11.777}, "sites": [["Sr", "2a", 0, 0, 0], ["Sr", "2b", 0.5, 0, 0.5022], ["Fe", "8f", 0.2399, 0.2419, 0.7413], ["C", "2a", 0, 0, 0.6788], ["P", "2a", 0, 0, 0.355], ["P", "2b", 0.5, 0, 0.1411], ["P", "2b", 0.5, 0, 0.8457]], "relaxed_in": "r²SCAN", "starting_structure": "a calculated one, made by putting other elements into a structure from the Materials Project or the Crystallography Open Database and relaxing it with the learned potential PET-OMat"}, "values": {"filled_shells": {"Fe 3d": {"electrons_per_atom": 6.8, "centre_eV": -2.84, "lower_mark_eV": -5.2, "upper_mark_eV": -0.8}, "C 2p": {"electrons_per_atom": 3.6, "centre_eV": -4.02, "lower_mark_eV": -5.8, "upper_mark_eV": -1.4}, "P 3p": {"electrons_per_atom": 4.2, "centre_eV": -4.15, "lower_mark_eV": -5.9, "upper_mark_eV": -1.5}}, "states_at_the_fermi_level_per_eV_per_atom": 0.32, "mean_states_per_eV_per_atom_in_ranges_from_the_fermi_level": {"−1.5 to 0 eV": 0.63, "−0.3 to 0 eV": 0.33, "0 to 0.3 eV": 0.43, "0 to 1.5 eV": 0.72}, "shares_at_the_fermi_level_percent": {"Fe 3d": 67, "P 3p": 11, "Sr 4d": 9, "C 2p": 4, "the rest": 9}, "states_at_the_fermi_level_per_eV_per_atom_of_its_element": {"Sr 4d": 0.14, "Fe 3d": 0.54, "C 2p": 0.14, "P 3p": 0.12}}, "ground_state": {"method": "r²SCAN", "program": "our DFT code", "energy_above_hull_meV_per_atom": 110, "magnetic_order": "antiferromagnetic"}, "notes_on_the_results": {"notes": ["Within 1.5 eV of the Fermi level the density of states, per eV and atom and averaged over about 0.1 eV, is highest (1.06) at −1.30 eV. Within 1.5 eV of the Fermi level it is lowest (0.31) at −0.35 eV."]}, "run_times": {"this_property": ["Our DFT code, r²SCAN single point with density of states, 2 runs (20 atoms, 196 k-points, 1,372-point k-mesh for the density of states, spin-polarised): 2.1 to 3.8 min each on 16 vCPUs.", "Of these, the runs added for the analysis of the shells (methods run: r²SCAN) used 61 vCPU-minutes.", "Of these, the runs added for the analysis of the Fermi level (methods run: r²SCAN) used 33 vCPU-minutes.", "A calculation may also rest on runs that weren't added for it."]}}